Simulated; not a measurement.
{"formula": "Ca3Y3Sn4", "space_group": "Amm2", "property": "relaxed structure and formation energy", "method": {"name": "r²SCAN", "program": "dft", "known_error": "On alloys and other crystals with few anions or none in our tests, it missed measured formation enthalpies by 0.05 eV per atom and volumes by 1.5% on average. Its competing phases and elements may have used any of our builds. Put on one zero, their energies agreed within 0.13 meV per atom in nine of ten, but about one magnetic run in fifty ended in another state."}, "notes": ["A learned potential took the relaxation's first steps, and DFT finished it. No distortion of lower symmetry was looked for, except any that an order of spins or orbitals brings, so the crystal may be unstable against one.", "The values with spin–orbit coupling rest on a further run, with no atom moved. All the others leave it out.", "The hull is built from a list of measured and predicted phases of these elements, in the same method. Most of those were relaxed by a learned potential and then loosely by DFT, which in a few left the potential's cell as it was.", "In our tests the cohesive energies of 22 transition metals missed by 0.4 eV per atom on average, and a compound carries its elements' errors in proportion.", "The states at the Fermi level are averaged over about 0.1 eV.", "A label such as Ca1 counts that element's sites, in the structure's order.", "Our list of phases has no other structure of this formula, so none was compared.", "r²SCAN puts grey tin, the reference for Sn, about 0.1 eV per atom too far below white tin, the metal (against the real difference in Mehl et al., arXiv:2010.07168). So a metal's formation energy can be about 0.1 eV too high for each Sn atom, as our fit to measured intermetallics also finds, with a wide scatter. That changes its energy above the hull only where elemental Sn is a competing phase."], "values": {"formation_energy_eV_per_atom": -0.742, "energy_above_hull_meV_per_atom": 92, "cohesive_energy_eV_per_atom": 3.91, "band_gap_eV": 0.0, "states_at_fermi_level_per_eV_per_atom": 0.51, "unenhanced_sommerfeld_coefficient_mJ_per_K2_per_mol_of_atoms": 1.21, "density_g_per_cm3": 4.84, "volume_Å3_per_atom": 29.57, "magnetic_order": "none", "formation_energy_with_spin_orbit_eV_per_atom": -0.744, "band_gap_with_spin_orbit_eV": 0.0, "states_at_fermi_level_with_spin_orbit_per_eV_per_atom": 0.51, "dimensions_of_bonding": 3, "is_polar": true, "nearest_neighbours_Å": {"Sn–Sn": 2.86, "Ca–Sn": 3.16, "Y–Sn": 3.2}, "neighbours": {"Ca1": "6 Sn (2 at 3.29 and 4 at 3.38 Å) and 4 Ca at 3.72 Å", "Ca2": "4 Sn at 3.16 to 3.22 Å, 2 Ca at 3.72 Å and 6 Y (2 at 3.75, 2 at 3.76 and 2 at 3.78 Å)", "Y1 and Y2": "6 Sn at 3.20 to 3.34 Å and 4 Ca at 3.75 to 3.78 Å", "Sn1 and Sn3": "1 Sn at 2.86 to 2.90 Å, 4 Ca at 3.16 to 3.38 Å and 4 Y at 3.20 to 3.31 Å", "Sn2": "1 Sn at 2.86 Å, 2 Ca at 3.17 Å and 6 Y (2 at 3.21 and 4 at 3.34 Å)"}, "shortest_distances_of_other_pairs_Å": {"Y–Y": 3.93}, "lowest_mixture_of_other_formulas": [{"formula": "Y5Sn4", "space_group": "Pnma", "share_of_atoms": 0.45, "formation_energy_eV_per_atom": -0.891, "structure_is_from": "the Materials Project"}, {"formula": "Ca2Sn", "space_group": "Pnma", "share_of_atoms": 0.4, "formation_energy_eV_per_atom": -0.766, "structure_is_from": "the Materials Project"}, {"formula": "Ca2Y3Sn4", "space_group": "P2_1/c", "share_of_atoms": 0.15, "formation_energy_eV_per_atom": -0.845, "structure_is_by_analogy": true}], "energy_above_that_mixture_meV_per_atom": 92}, "structure": {"cell": {"a": 4.528, "b": 11.351, "c": 11.506}, "sites": [["Ca", "2a", 0, 0, 0], ["Ca", "4e", 0.5, 0.2483, 0.0754], ["Y", "2a", 0, 0, 0.6539], ["Y", "4d", 0, 0.1732, 0.3274], ["Sn", "2b", 0.5, 0, 0.2075], ["Sn", "2b", 0.5, 0, 0.456], ["Sn", "4e", 0.5, 0.1276, 0.8217]], "relaxed_in": "r²SCAN", "before_relaxation": {"source": "a guess, made by putting other elements into a known structure and scaling its cell", "space_group": "Amm2", "cell": {"a": 4.582, "b": 11.324, "c": 11.309}, "sites": [["Ca", "2a", 0, 0, 0], ["Ca", "4e", 0.5, 0.249, 0.0763], ["Y", "2a", 0, 0, 0.6556], ["Y", "4d", 0, 0.1739, 0.3262], ["Sn", "2b", 0.5, 0, 0.202], ["Sn", "2b", 0.5, 0, 0.4518], ["Sn", "4e", 0.5, 0.1254, 0.8263]]}}, "notes_on_the_results": {"notes": ["The formation energy is relative to fcc Ca, hcp Y (ferromagnetic in r²SCAN, unlike the real metal; the moments lower that metal by about 40 meV per Y atom) and grey Sn.", "No lower state came from starting with parallel or opposed spins."]}, "run_times": {"relaxation_and_ground_state": ["The learned potential PET-MAD, first guess at the structure, which DFT may not use (10 atoms): 14 s on 4 vCPUs (AMD EPYC).", "r²SCAN single point, 8 runs (10 atoms): from 16 s (108 k-points, light settings) to 62 s (108 k-points, spin-polarised, light settings) on 4 vCPUs (AMD EPYC), summing to 5.3 min.", "r²SCAN single point, 4 runs (spin-polarised, light settings): from 19 s (20 atoms, 54 k-points) to 31 s (20 atoms, 4×4×4 k-mesh) on 16 vCPUs (AMD EPYC), summing to 1.7 min.", "r²SCAN relaxation (10 atoms, 168 k-points, 5 steps): 14 s on 16 vCPUs (AMD EPYC).", "r²SCAN single point with band energies (10 atoms, 168 k-points, bands at 118 k-points): 18 s on 16 vCPUs (AMD EPYC).", "r²SCAN single point with density of states (10 atoms, 64 k-points, 512-point k-mesh for the density of states): 15 s on 16 vCPUs (AMD EPYC).", "r²SCAN+SOC single point with density of states (10 atoms, 64 k-points, 512-point k-mesh for the density of states): 46 s on 16 vCPUs (AMD EPYC).", "Together these used 75 vCPU-minutes."]}}